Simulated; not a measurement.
{"formula": "ScFe2BC", "space_group": "Cmcm", "property": "Bader charges", "method": {"name": "r²SCAN, with Bader's analysis of the density", "program": "our DFT code", "known_error": "In our tests on over 100 crystals, our DFT code's and VASP's mean charges of an element differed by 0.01 e in the median, and by about 0.3 e at most, in perchlorates, where our DFT code's match a calculation with all the electrons."}, "notes": ["A Bader charge is not an oxidation state: in a salt it's usually smaller, and in an alloy it also counts how the atoms share the space.", "Our own script averages the atoms' charges, and gives any maximum of the density on a bond between two like atoms of a non-metal or metalloid to those atoms.", "Electrons between the atoms, as in an electride, count as an atom's unless the density has a maximum there.", "The remaining notes are on the crystal's structure and ground state.", "r²SCAN puts the magnetic metals Cr, Fe and Co too low in energy beside many of their compounds, so one that has been made can seem unstable, most of all where that element is among its competing phases.", "r²SCAN can give a metal moments that are too large, or that the real one lacks, and can choose the wrong order."], "structure": {"cell": {"a": 3.259, "b": 10.097, "c": 6.523}, "sites": [["Sc", "4c", 0, 0.4593, 0.25], ["Fe", "8f", 0, 0.1737, 0.0609], ["B", "4c", 0, 0.7352, 0.25], ["C", "4a", 0, 0, 0]], "relaxed_in": "r²SCAN", "starting_structure": "a calculated one, made by putting other elements into a structure from the Materials Project or the Crystallography Open Database and relaxing it with the learned potential PET-OMat"}, "values": {"mean_charges_e": {"Sc": 1.73, "Fe": 0.32, "B": -0.83, "C": -1.54}, "mean_basin_volumes_Å3": {"Sc": 9.4, "Fe": 10.7, "B": 10.8, "C": 12.1}}, "ground_state": {"method": "r²SCAN", "program": "our DFT code", "energy_above_hull_meV_per_atom": 75, "magnetic_order": "antiferromagnetic"}, "run_times": {"this_property": ["Our DFT code, r²SCAN single point with Bader charges (20 atoms, 432 k-points, spin-polarised): 72 s on 16 vCPUs (AMD EPYC)."]}}